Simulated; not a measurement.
{"formula": "Y3Co6Ge5", "space_group": "Pmmn", "property": "relaxed structure and formation energy", "method": {"name": "r²SCAN", "program": "dft", "known_error": "On magnetic metals in our tests, it missed measured formation enthalpies by 0.08 eV per atom and volumes by 2% on average. Its competing phases and elements may have used any of our builds. Put on one zero, their energies agreed within 0.13 meV per atom in nine of ten, but about one magnetic run in fifty ended in another state."}, "notes": ["A learned potential took the relaxation's first steps, and DFT finished it. No distortion of lower symmetry was looked for, except any that an order of spins or orbitals brings, so the crystal may be unstable against one.", "The hull is built from a list of measured and predicted phases of these elements, in the same method. Most of those were relaxed by a learned potential and then loosely by DFT, which in a few left the potential's cell as it was.", "In our tests the cohesive energies of 22 transition metals missed by 0.4 eV per atom on average, and a compound carries its elements' errors in proportion.", "The states at the Fermi level are averaged over about 0.1 eV.", "A label such as Y1 counts that element's sites, in the structure's order.", "The formation energy is relative to hcp Y (ferromagnetic in r²SCAN, unlike the real metal; the moments lower that metal by about 40 meV per Y atom), ferromagnetic fcc Co (lower in r²SCAN than its usual form) and diamond Ge.", "Our list of phases has no other structure of this formula, so none was compared.", "r²SCAN puts the magnetic metals Cr, Fe and Co too low in energy beside many of their compounds, so one that has been made can seem unstable, most of all where that element is among its competing phases. In our tests, the formation energies of CoSb, Co₂P, Zr₂Co, HfCo₂, FeGe, FeSi and Cr₃Si lay about 0.1 to 0.2 eV per atom above measured ones, but those of Pt's alloys with Cr or Fe (CrPt₃, FePt, FePt₃ and Fe₃Pt) lay about as far below.", "r²SCAN can give a metal moments that are too large, or that the real one lacks, and can choose the wrong order."], "structure": {"origin_choice": 2, "cell": {"a": 3.998, "b": 11.962, "c": 9.374}, "sites": [["Y", "2a", 0.25, 0.25, 0.2425], ["Y", "4e", 0.25, 0.5821, 0.2491], ["Co", "2b", 0.25, 0.75, 0.5211], ["Co", "2b", 0.25, 0.75, 0.9932], ["Co", "4e", 0.25, 0.0819, 0.0055], ["Co", "4e", 0.25, 0.5626, 0.5895], ["Ge", "2a", 0.25, 0.25, 0.8723], ["Ge", "4e", 0.25, 0.1296, 0.5192], ["Ge", "4e", 0.25, 0.5798, 0.8553]], "relaxed_in": "r²SCAN", "before_relaxation": {"source": "a calculated one from the Alexandria database", "space_group": "Pmmn", "origin_choice": 2, "cell": {"a": 3.931, "b": 11.954, "c": 9.495}, "sites": [["Y", "2a", 0.25, 0.25, 0.2481], ["Y", "4e", 0.25, 0.5861, 0.2538], ["Co", "2b", 0.25, 0.75, 0.5037], ["Co", "2b", 0.25, 0.75, 0.9868], ["Co", "4e", 0.25, 0.0806, 0.0062], ["Co", "4e", 0.25, 0.5549, 0.5965], ["Ge", "2a", 0.25, 0.25, 0.8795], ["Ge", "4e", 0.25, 0.1289, 0.5136], ["Ge", "4e", 0.25, 0.5789, 0.853]]}}, "values": {"formation_energy_eV_per_atom": -0.481, "energy_above_hull_meV_per_atom": 58, "cohesive_energy_eV_per_atom": 4.77, "band_gap_eV": 0.0, "states_at_fermi_level_per_eV_per_atom": 0.41, "unenhanced_sommerfeld_coefficient_mJ_per_K2_per_mol_of_atoms": 0.96, "density_g_per_cm3": 7.29, "volume_Å3_per_atom": 16.01, "magnetic_order": "antiferromagnetic", "kind_of_order_is_decided_in_this_method": true, "net_moment_μB_per_formula_unit": 0.0, "dimensions_of_bonding": 3, "is_polar": false, "nearest_neighbours_Å": {"Co–Co": 2.33, "Co–Ge": 2.36, "Y–Ge": 2.95}, "neighbours": {"Y1": "6 Ge (2 at 2.97 and 4 at 3.00 Å) and 10 Co (4 at 2.98, 2 at 3.00 and 4 at 3.39 Å) [1 more Ge at 3.47 Å]", "Y2": "6 Ge (2 at 2.95, 2 at 3.01 and 2 at 3.05 Å) and 8 Co at 3.01 to 3.25 Å [1 more Ge at 3.58 Å]", "Co1": "2 Co at 2.33 Å, 4 Ge at 2.49 Å and 4 Y (2 at 2.98 and 2 at 3.25 Å)", "Co2 and Co3": "4 Ge at 2.36 to 2.41 Å, 4 Co at 2.80 to 2.84 Å and 4 Y at 2.98 to 3.13 Å", "Co4": "1 Co at 2.33 Å, 4 Ge (2 at 2.38, 1 at 2.39 and 1 at 2.50 Å) and 5 Y (2 at 3.05, 1 at 3.20 and 2 at 3.39 Å) [2 more Co at 3.01 Å]", "Ge1": "4 Co (2 at 2.36 and 2 at 2.37 Å) and 4 Y at 3.05 Å [1 more Y at 3.47 Å]", "Ge2": "5 Co (2 at 2.38, 1 at 2.39 and 2 at 2.49 Å), 1 Ge at 2.88 Å and 3 Y (1 at 2.97 and 2 at 3.01 Å) [1 more Y at 3.58 Å]", "Ge3": "5 Co (3 at 2.39, 1 at 2.41 and 1 at 2.50 Å) and 4 Y (2 at 2.95 and 2 at 3.00 Å)"}, "shortest_distances_of_other_pairs_Å": {"Y–Y": 3.97}, "lowest_mixture_of_other_formulas": [{"formula": "YCo2Ge2", "space_group": "I4/mmm", "share_of_atoms": 0.786, "formation_energy_eV_per_atom": -0.557, "structure_is_from": "the Materials Project"}, {"formula": "Co", "share_of_atoms": 0.114}, {"formula": "Y4Ge3", "space_group": "I-43d", "share_of_atoms": 0.1, "formation_energy_eV_per_atom": -1.013, "structure_is_by_analogy": true}], "energy_above_that_mixture_meV_per_atom": 58}, "run_times": {"relaxation_and_ground_state": ["The learned potential PET-OMat, first guess at the structure, which DFT may not use (28 atoms): 8 s on 4 vCPUs (Intel Xeon).", "r²SCAN single point, with its SCF unconverged (28 atoms, 20 k-points, spin-polarised): 8.3 min on 4 vCPUs (Intel Xeon).", "r²SCAN single point, with its SCF unconverged, 3 runs (28 atoms, 84 k-points, spin-polarised, light settings): 5.2 to 13 min each on 16 vCPUs, summing to 28 min.", "r²SCAN single point, 2 runs (28 atoms, spin-polarised): 5.6 min (20 k-points) and 12 min (84 k-points, light settings) on 16 vCPUs (Intel Xeon).", "r²SCAN single point, 6 runs (28 atoms, 84 k-points, spin-polarised, light settings): 6.8 to 11 min each on 32 vCPUs (Intel Xeon), summing to 53 min.", "r²SCAN relaxation, 8 runs: from 58 s (28 atoms, 84 k-points, 7 steps) to 5.7 min (56 atoms, 48 k-points, spin-polarised, 6 steps) on 16 vCPUs (Intel Xeon), summing to 25 min.", "r²SCAN single point, 66 runs: from 6 s (28 atoms, 84 k-points, light settings) to 8.6 min (56 atoms, 45 k-points, spin-polarised, light settings) on 16 vCPUs, summing to 2.0 h.", "r²SCAN single point with band energies (56 atoms, 108 k-points, bands at 90 k-points, spin-polarised): 6.3 min on 16 vCPUs (Intel Xeon).", "Together these used 81 vCPU-hours."]}}